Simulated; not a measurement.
{"formula": "Tl2ScInO6", "space_group": "R3", "property": "electric field gradients and quadrupole couplings", "method": {"name": "r²SCAN", "program": "dft", "known_error": "In our tests on 74 crystals, 83 quadrupole couplings of various elements lay typically 10% from the measured ones, and within 25% four times in five, though small ones can be far off."}, "notes": ["The gradients are for atoms at rest. Vzz is the tensor's principal value of largest size. A coupling is the size of eQVzz/h, for the isotope's tabulated quadrupole moment Q (Stone, IAEA, INDC(NDS)-0833, 2021). A site's number counts its element's sites in the structure's order.", "Spin–orbit coupling is left out, which can move the gradients at and beside Tl and In. In our tests it moved some heavy elements' by next to nothing, and Bi's in Bi₂Se₃ by over half.", "We haven't compared a gradient at Tl1 and Tl2 with measurement, so the known error doesn't cover it.", "The remaining notes are on the crystal's structure and ground state.", "The gap of an oxide of Zn, Cd, In or tetravalent Sn in r²SCAN is often half the real one."], "values": {"sites": {"Tl1": {"Vzz_1e21_V_per_m2": 20.0, "asymmetry": 0.0}, "Tl2": {"Vzz_1e21_V_per_m2": 23.4, "asymmetry": 0.0}, "Sc": {"Vzz_1e21_V_per_m2": 0.85, "asymmetry": 0.0, "isotope": "45Sc", "quadrupole_coupling_size_MHz": 4.5, "highest_NQR_line_MHz": 0.964}, "In": {"Vzz_1e21_V_per_m2": 2.03, "asymmetry": 0.0, "Vzz_axis": "along c", "isotope": "115In", "quadrupole_coupling_size_MHz": 37.8, "highest_NQR_line_MHz": 6.3}, "O1": {"Vzz_1e21_V_per_m2": 5.97, "asymmetry": 0.36, "isotope": "17O", "quadrupole_coupling_size_MHz": 3.7, "highest_NQR_line_MHz": 1.08}, "O2": {"Vzz_1e21_V_per_m2": 5.95, "asymmetry": 0.74, "isotope": "17O", "quadrupole_coupling_size_MHz": 3.68, "highest_NQR_line_MHz": 1.02}}}, "structure": {"cell": {"a": 5.589, "c": 14.6}, "sites": [["Tl", "3a", 0, 0, 0], ["Tl", "3a", 0, 0, 0.4992], ["Sc", "3a", 0, 0, 0.2207], ["In", "3a", 0, 0, 0.7206], ["O", "9b", 0.0497, 0.3509, 0.288], ["O", "9b", 0.0549, 0.693, 0.7895]], "relaxed_in": "r²SCAN", "starting_structure": "a calculated one from the Alexandria database"}, "ground_state": {"method": "r²SCAN", "program": "dft", "energy_above_hull_meV_per_atom": 35, "magnetic_order": "none"}, "notes_on_the_results": {"notes": ["By Löwdin's projections, In's p orbital along the axis of Vzz holds 0.39 electrons, and the two across it 0.40 each on average. These counts move charge from anions to cations, so they compare only between sites with like neighbours, and to about 0.03 electron. In our tests an imbalance of under 0.2 electron followed the gradient poorly."]}, "run_times": {"this_property": ["r²SCAN single point with electric field gradients (10 atoms, 7×7×7 k-mesh): 24 s on 4 vCPUs (Intel Xeon).", "r²SCAN single point (10 atoms, 7×7×7 k-mesh): 20 s on 4 vCPUs (Intel Xeon).", "Together these used 2.9 vCPU-minutes."]}}